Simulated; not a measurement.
{"formula": "C8H10Cl3PTi", "space_group": "P-1", "property": "effective masses", "method": {"name": "r²SCAN+rVV10 without spin–orbit coupling or phonons, as the bare bands' conductivity masses, averaged over each edge's carriers at 300 K", "program": "The DFT code and BoltzTraP2 26.3.1"}, "notes": ["A carrier's mass is the harmonic mean over directions.", "The distance to the next band is the least at one k-point, among the states within 0.1 eV of the edge.", "A density-of-states mass gives the effective density of states at 300 K, and can lie under the conductivity mass where a band isn't parabolic.", "Values are capped at 50 mₑ. A heavier mass is only rough, and the interpolation's noise can make it far too light.", "Coordinates of k are in the reciprocal axes of the conventional cell.", "The remaining notes are on the crystal's structure and ground state.", "In a crystal of molecules, the gap in r²SCAN+rVV10 was typically 35 to 45% narrower than by G₀W₀ in our tests."], "caution": "Some of these results are doubtful; see the notes after them.", "structure": {"cell": {"a": 6.643, "b": 6.902, "c": 12.78, "alpha": 102.96, "beta": 93.1, "gamma": 108.57}, "sites": [["Ti", "2i", 0.2301, 0.0661, 0.2031], ["C", "2i", 0.0095, 0.7307, 0.2371], ["C", "2i", 0.03, 0.2737, 0.874], ["C", "2i", 0.0777, 0.3363, 0.5836], ["C", "2i", 0.1561, 0.2904, 0.6869], ["C", "2i", 0.1514, 0.8091, 0.4606], ["C", "2i", 0.1512, 0.7417, 0.0731], ["C", "2i", 0.2236, 0.7521, 0.2681], ["C", "2i", 0.3041, 0.761, 0.3816], ["P", "2i", 0.3777, 0.7589, 0.1587], ["H", "2i", 0.0825, 0.5005, 0.6018], ["H", "2i", 0.184, 0.2837, 0.9121], ["H", "2i", 0.1614, 0.9741, 0.4719], ["H", "2i", 0.1863, 0.3206, 0.5236], ["H", "2i", 0.1541, 0.7497, -0.0105], ["H", "2i", 0.1962, 0.1453, 0.6672], ["H", "2i", 0.2006, 0.7906, 0.5396], ["H", "2i", 0.3035, 0.4167, 0.7293], ["H", "2i", 0.3167, 0.6063, 0.3817], ["H", "2i", 0.4663, 0.8757, 0.4066], ["Cl", "2i", 0.0527, 0.8223, 0.7854], ["Cl", "2i", 0.4059, 0.2304, 0.0861], ["Cl", "2i", 0.4362, 0.2493, 0.3607]], "relaxed_in": "r²SCAN+rVV10", "starting_structure": "a measured one from the Crystallography Open Database"}, "values": {"electron_mass_mₑ": 21, "electron_masses_by_direction_mₑ": {"at 16° from the normal to the ac plane": 11, "at 9° from a": 23, "at 9° from the normal to the ab plane": "over 50"}, "electron_density_of_states_mass_mₑ": 16, "effective_density_of_conduction_states_at_300_K_per_cm3": 1.6e+21, "conduction_bottom_at": "zone-boundary point k = (0, 0, 0.5)", "distance_to_the_next_conduction_band_eV": 0.0, "hole_mass_mₑ": 3.6, "hole_masses_by_direction_mₑ": {"along [1−10]": 1.7, "at 3° from [110]": 4.7, "at 3° from the normal to the ab plane": 28}, "hole_density_of_states_mass_mₑ": 5.6, "effective_density_of_valence_states_at_300_K_per_cm3": 3.3e+20, "valence_top_at": "near k = (−0.43, 0.08, 0.3)", "distance_to_the_next_valence_band_eV": 0.0}, "ground_state": {"method": "r²SCAN+rVV10", "program": "dft", "energy_above_hull_meV_per_atom": 96, "magnetic_order": "none"}, "notes_on_the_results": {"notes": ["Electrons, whose edge lies at the zone-boundary point k = (0, 0, 0.5): 10.8 mₑ at 16° from the normal to the ac plane, 23.4 at 9° from a and 110 at 9° from the normal to the ab plane, with a harmonic mean of 20.7. Their density-of-states mass, with all bands and valleys, is 16.2 mₑ. At the edge's own wavevector, the next band lies 0.04 eV higher. Among the states within 0.1 eV of the edge, that vertical distance falls to zero.", "HSE06 puts the valence top at zone-boundary point k = (0.5, 0, −0.5), so the holes' masses may differ from these."], "on_the_method": {"known_error": "We have no test on crystals of molecules or on bands as narrow as its electrons' and holes', whose masses depend strongly on the functional, and whose real carriers often hop as small polarons."}}, "run_times": {"this_property": ["r²SCAN+rVV10 single point with band energies, 5 runs (46 atoms, 24 k-points): from 7 s (bands at 1 k-point) to 44 s (bands at 320 k-points) on 16 vCPUs (AMD EPYC), summing to 2.1 min.", "BoltzTraP2, band interpolation and Boltzmann transport (46 atoms, 10 bands, 307 irreducible k-points): 4 s on 4 vCPUs (AMD EPYC).", "Together these used 35 vCPU-minutes."]}}